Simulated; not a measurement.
{"subject": "A step of wet etching: the Si–Si bond of SiHF–Si on an edge of a ten-atom cage cut from silicon and capped with H, as on a (100) face, attacked in water by peracetic acid with HF, as an oxidant, with 3 further water molecules", "context": "The cluster is a free molecule that stands for one site of silicon, with no lattice to hold it. The etchant is met in mixtures of HF, H₂O₂ and acetic acid. Clusters and etchants are crossed systematically, so this needn't be a workable etch, and one step's rate isn't a film's etch rate.", "cluster_smiles": "F[SiH:1]1[SiH]2[SiH2][SiH]3[SiH2][SiH]([SiH2]2)[SiH2][SiH:2]1[SiH2]3", "etchant_smiles": "[OH:3][O:4]C(C)=O.F", "numbered_atoms": "1 is the centre, 2 leaves it, and 3 or an atom like it attacks, and parts from 4. Protons on N, O, S and halogens are free to move, so the names are of the starting forms.", "total_charge": 0, "method": {"search": "A learned potential (OrbMol-v2), with a correction for the solvent that we fitted to DFT, searched at random for the complexes, intermediates and saddles, with protons passing directly or by way of the other molecules. It kept only paths on which the named etchant breaks the named bond, though a water may bind the centre too, and which leave the cluster's other bonds whole. So an attack by another of the molecules, on another bond or on a capping group may be faster. Most of that search ran on a quicker network that we taught to copy the potential, which then refined the lowest. All structures are closed shells, so no path by way of radicals, or of the solid's own electrons and holes, was searched.", "structures_and_vibrations": "B3LYP-D4 in PySCF, in a C-PCM continuum of water with SMD's radii (but at least 2 Å for metals), then converged the lowest candidates, followed each saddle downhill to both its ends by relaxations in short steps, and gave the vibrations, by differences of its forces. Its basis is def2-SVP on H to F, and def2-TZVP on heavier atoms without the main groups' f functions, with diffuse functions on N, chalcogens and halogens. Every structure, vibration and energy here is from DFT or beyond. ", "energies": "Final energies are single points by PySCF, in the def2-TZVPD basis with density fitting, in SMD's continuum of water at 25 °C, with SMD18's radii for Br and I and at least 2 Å for each metal. Elements past Kr have def2's scalar-relativistic core potentials, and there is no other relativity, no spin–orbit coupling and no counterpoise correction. The second continuum is C-PCM, with 1.2 times the van der Waals radii (1.32 Å for H, and at least 2.4 Å for metals) and no surface tensions. The values in a vacuum are on the same structures. There most ions with two or more negative charges don't bind their last electrons, which only the basis holds in. CCSD(T) is a composite estimate of its basis limit in a vacuum, with ωB97M-V's solvation energy added: Hartree–Fock in quadruple zeta, MP2's correlation extrapolated from triple and quadruple zeta (both by PySCF), and Psi4's DLPNO-CCSD(T) less its local MP2 in triple zeta, with its normal cut-offs, but for a tight one on pairs and looser ones on triples. The bases are jun-cc-pV(n+d)Z for H, B to F and Al to Cl, cc-pwCVnZ for the d block, and aug-cc-pwCVnZ less its highest diffuse shell for the heavier p block, with core potentials from Cu on. The d block's outer cores and the heavier p block's d shells are correlated, and other cores are frozen. On 14 small reactions of ours, the local approximation was 0.014 eV (0.6% of their mean size) from canonical CCSD(T) on average, and at most 0.04 eV (3%), and bound every complex a little too weakly.", "charges_and_bond_orders": "Charges, Wiberg's bond orders (both in intrinsic atomic orbitals) and frontier levels are ωB97M-V's in SMD. Atoms are numbered by their lines in that point's own structure, and angles are in degrees.", "free_energies": "A free energy adds to each method's energy the zero-point and thermal terms of a rigid rotor and harmonic oscillator, with Grimme's free-rotor entropy for soft modes, at 1 mol/L. Each state is the lowest arrangement that was found for it, with no symmetry number or entropy of conformers, so values are for one bond. Changes of conformer and of hydrogen bonds, the moves of protons away from an intermediate's centre or within the reactants' and products' complexes, and a metal's uptake of water are all taken to be fast.", "barriers_and_rates": "The barrier is the largest rise in free energy along the path, from the separate reactants, their complex, or any intermediate that is reached before that rise's top. B3LYP-D4, with estimated thermal terms, judges which minima off the path are so reached. But where such a minimum seemed deep enough to raise the barrier, and its way in lay within about 30 kJ/mol of that top, ωB97M-V at 25 °C settles it for all methods. Every method's barrier is along the path that is lowest by ωB97M-V, which needn't be its own lowest. Rates are Eyring's, with no tunnelling or recrossing. The continuum is that of pure water at 25 °C at every temperature, which is a rough stand-in for a hot or concentrated bath, and its own entropy is counted in the energy. Bringing molecules together costs a gas's entropy here, so a barrier from the separate reactants probably grows too fast with temperature, by roughly 15 kJ/mol in 100 K, and these rates give no reliable activation energy."}, "known_errors": "These calculations missed their check against measurements, in every method. On 31 measured rates of molecules in water, ωB97M-V's barriers are 13 kJ/mol (17%) off on average, which is over a hundredfold in rate. It orders 49 of 53 clearly different pairs of molecules' rates rightly, but its differences are about as far off as the measured ones are large. Against 19 etch rates of Si, Ge and their compounds, each taken as one site's barrier, it's 27 kJ/mol (30%) off, and orders only 16 of 21 clear pairs rightly, so it doesn't predict selectivities. Its 22 activation energies are 30 kJ/mol (51%) too low on average. No molecule tested an oxidation, fluoride's attack on Si, or any bond of Si or Ge but Si–O, and nothing tested HfO₂, ZrO₂, a low-k film or any III–V compound but AlN. For Si–Si and Si–H bonds, ωB97M-V's barriers are 4 kJ/mol (5%) off on average against five etch rates of silicon, in baths with no oxidant. In our oxidations by peroxides, ωB97M-V is on average 14 kJ/mol (about 12% of the barrier) above CCSD(T) at 100 highest saddles whose O–O is over 1.7 Å, by up to 49, but on average level with it at 292 shorter ones. So a barrier with a long O–O is probably too high, and its choice between two mechanisms with unlike O–O lengths is unreliable. The products' complex is the lowest oxidised form that was found, which may lie further steps beyond the last saddle. In our own tests, three new searches in place of the one, with an earlier and less thorough way of following them up, moved 102 barriers by 4 kJ/mol (6%) on average, 13 of them by over 10, and by at most 26. Converging and vibrating the structures again in a triple-zeta basis on every atom moved 21 smaller cases' barriers by 1.2 kJ/mol (1.4%) on average, and by at most 4. The forces leave out the grid's response. Adding it, on a finer grid, moved 34 structures' free energies by 0.3 kJ/mol on average (0.4% of a typical barrier), and by at most 3.", "separate_reactants": {"about": "The zero of every level is the cluster alone at 1 mol/L, and the etchant together with its waters at 1 mol/L, each in the continuum. That leaves out the coming together of C₂H₄O₃ and HF from a dilute bath, whose free energy is +7 kJ/mol by ωB97M-V at 1 mol/L, from three waters round each.", "cluster": {"centre": "Si2", "centre's_charge": 0.78, "centre's_neighbours": [{"atoms": "Si2–Si10", "group": "SiH(Si)(Si), which leaves", "length_ang": 2.346, "bond_order": 0.96, "charge": -0.01}, {"atoms": "Si2–F1", "group": "F", "length_ang": 1.648, "bond_order": 0.6, "charge": -0.59, "hydrogen_bonds_accepted": 0, "angle_from_the_leaving_atom": 109}, {"atoms": "Si2–Si3", "group": "SiH(Si)(Si)", "length_ang": 2.346, "bond_order": 0.96, "charge": -0.01, "angle_from_the_leaving_atom": 111}, {"atoms": "Si2–H12", "group": "H", "length_ang": 1.487, "bond_order": 0.92, "charge": -0.13, "angle_from_the_leaving_atom": 111}], "highest_filled_eV": -9.369, "lowest_empty_eV": 0.244}, "etchant_with_its_waters": {"molecules": "C₂H₄O₃ + HF + 3 H₂O", "highest_filled_eV": -11.069}}, "mechanism": "oxidation in several steps", "lowest_path_found": [{"point": "the reactants' complex", "molecules": "Si₁₀H₁₅F + C₂H₄O₃ + HF + 3 H₂O", "free_energy_at_25_C_kJ_per_mol": {"ωB97M-V": 15.5, "PBE0-D3(BJ)": 21.6, "r²SCAN-D4": 20.9, "LC-ωPBE-D3(BJ)": 15.4, "ωB97M-V in C-PCM": 20.5}, "energy_without_thermal_terms_by_ωB97M-V_kJ_per_mol": -36.3, "centre": "Si2", "centre's_charge": 0.77, "centre's_neighbours": [{"atoms": "Si2–Si10", "group": "SiH(Si)(Si), which leaves", "length_ang": 2.349, "bond_order": 0.96, "charge": 0.0}, {"atoms": "Si2–F1", "group": "F", "length_ang": 1.66, "bond_order": 0.57, "charge": -0.6, "hydrogen_bonds_accepted": 0, "angle_from_the_leaving_atom": 104}, {"atoms": "Si2–Si3", "group": "SiH(Si)(Si)", "length_ang": 2.35, "bond_order": 0.96, "charge": 0.0, "angle_from_the_leaving_atom": 112}, {"atoms": "Si2–H21", "group": "H", "length_ang": 1.48, "bond_order": 0.93, "charge": -0.12, "angle_from_the_leaving_atom": 116}], "imaginary_modes_counted_as_real_per_cm": ["5i"]}, {"point": "saddle 1", "what": "Between the two ends of its descents, Si2–O12 forms and H43 moves from O12 to O19.", "unstable_mode_per_cm": "252i", "that_mode_mostly_changes": ["O12–H43", "O19–H43"], "free_energy_at_25_C_kJ_per_mol": {"ωB97M-V": 41.9, "PBE0-D3(BJ)": 47.5, "r²SCAN-D4": 41.4, "LC-ωPBE-D3(BJ)": 41.7, "ωB97M-V in C-PCM": 55.4}, "energy_without_thermal_terms_by_ωB97M-V_kJ_per_mol": -14.0, "note": "By ωB97M-V, with the thermal terms, it lies under a neighbouring minimum, and so is no barrier from that side.", "centre": "Si2", "centre's_charge": 0.77, "centre's_neighbours": [{"atoms": "Si2–Si10", "group": "SiH(Si)(Si), which leaves", "length_ang": 2.35, "bond_order": 0.95, "charge": -0.01}, {"atoms": "Si2–F1", "group": "F", "length_ang": 1.704, "bond_order": 0.49, "charge": -0.64, "hydrogen_bonds_accepted": 0, "angle_from_the_leaving_atom": 97}, {"atoms": "Si2–Si3", "group": "SiH(Si)(Si)", "length_ang": 2.346, "bond_order": 0.95, "charge": 0.02, "angle_from_the_leaving_atom": 113}, {"atoms": "Si2–O12", "group": "O(O)", "length_ang": 2.306, "bond_order": 0.21, "charge": -0.48, "hydrogen_bonds_accepted": 1, "angle_from_the_leaving_atom": 86}, {"atoms": "Si2–H21", "group": "H", "length_ang": 1.477, "bond_order": 0.92, "charge": -0.14, "angle_from_the_leaving_atom": 122}], "other_changing_bonds": [{"atoms": "O12–H43", "length_ang": 1.318, "bond_order": 0.33}, {"atoms": "O19–H43", "length_ang": 1.122, "bond_order": 0.51}]}, {"point": "intermediate 1", "what": "an adduct", "molecules": "Si₁₀C₂H₁₈O₃F⁻ + HF + H₃O⁺ + 2 H₂O", "free_energy_at_25_C_kJ_per_mol": {"ωB97M-V": 44.8, "PBE0-D3(BJ)": 50.0, "r²SCAN-D4": 40.9, "LC-ωPBE-D3(BJ)": 47.1, "ωB97M-V in C-PCM": 57.4}, "energy_without_thermal_terms_by_ωB97M-V_kJ_per_mol": -20.5, "centre": "Si2", "centre's_charge": 0.77, "centre's_neighbours": [{"atoms": "Si2–Si10", "group": "SiH(Si)(Si), which leaves", "length_ang": 2.374, "bond_order": 0.9, "charge": -0.01}, {"atoms": "Si2–F1", "group": "F", "length_ang": 1.798, "bond_order": 0.4, "charge": -0.64, "hydrogen_bonds_accepted": 1, "angle_from_the_leaving_atom": 89}, {"atoms": "Si2–Si3", "group": "SiH(Si)(Si)", "length_ang": 2.351, "bond_order": 0.94, "charge": 0.01, "angle_from_the_leaving_atom": 111}, {"atoms": "Si2–O12", "group": "O(O)", "length_ang": 1.905, "bond_order": 0.43, "charge": -0.5, "hydrogen_bonds_accepted": 1, "angle_from_the_leaving_atom": 85}, {"atoms": "Si2–H21", "group": "H", "length_ang": 1.482, "bond_order": 0.89, "charge": -0.16, "angle_from_the_leaving_atom": 133}]}, {"point": "saddle 2", "what": "Between the two ends of its descents, Si10–O12 forms, Si2–Si10 breaks, O12–O13 breaks and H44 moves from O19 to O16.", "unstable_mode_per_cm": "466i", "that_mode_mostly_changes": ["O12–O13", "Si10–O12"], "free_energy_at_25_C_kJ_per_mol": {"ωB97M-V": 71.7, "PBE0-D3(BJ)": 65.6, "r²SCAN-D4": 34.8, "LC-ωPBE-D3(BJ)": 89.4, "ωB97M-V in C-PCM": 84.0}, "energy_without_thermal_terms_by_ωB97M-V_kJ_per_mol": 10.3, "centre": "Si2", "centre's_charge": 0.88, "centre's_neighbours": [{"atoms": "Si2–Si10", "group": "SiH(Si)(Si), which leaves", "length_ang": 2.453, "bond_order": 0.72, "charge": 0.01}, {"atoms": "Si2–F1", "group": "F", "length_ang": 1.762, "bond_order": 0.43, "charge": -0.62, "hydrogen_bonds_accepted": 1, "angle_from_the_leaving_atom": 88}, {"atoms": "Si2–Si3", "group": "SiH(Si)(Si)", "length_ang": 2.351, "bond_order": 0.93, "charge": -0.01, "angle_from_the_leaving_atom": 108}, {"atoms": "Si2–O12", "group": "O(O)", "length_ang": 1.777, "bond_order": 0.55, "charge": -0.53, "hydrogen_bonds_accepted": 1, "angle_from_the_leaving_atom": 73}, {"atoms": "Si2–H21", "group": "H", "length_ang": 1.488, "bond_order": 0.87, "charge": -0.18, "angle_from_the_leaving_atom": 140}], "other_changing_bonds": [{"atoms": "Si10–O12", "length_ang": 2.582, "bond_order": 0.14}, {"atoms": "O12–O13", "length_ang": 1.632, "bond_order": 0.74}]}, {"point": "the products' complex", "molecules": "Si₁₀H₁₅OF + C₂H₄O₂ + HF + 3 H₂O", "free_energy_at_25_C_kJ_per_mol": {"ωB97M-V": -488.9, "PBE0-D3(BJ)": -466.0, "r²SCAN-D4": -470.8, "LC-ωPBE-D3(BJ)": -484.3, "ωB97M-V in C-PCM": -483.4}, "energy_without_thermal_terms_by_ωB97M-V_kJ_per_mol": -545.1, "centre": "Si2", "centre's_charge": 1.28, "centre's_neighbours": [{"atoms": "Si2–Si10", "group": "SiH(O)(Si)(Si), which leaves", "length_ang": 3.2, "bond_order": 0, "charge": 0.68}, {"atoms": "Si2–F1", "group": "F", "length_ang": 1.644, "bond_order": 0.59, "charge": -0.57, "hydrogen_bonds_accepted": 1}, {"atoms": "Si2–Si3", "group": "SiH(Si)(Si)", "length_ang": 2.338, "bond_order": 0.93, "charge": -0.04}, {"atoms": "Si2–O12", "group": "O(Si)", "length_ang": 1.623, "bond_order": 0.77, "charge": -0.99, "hydrogen_bonds_accepted": 0}, {"atoms": "Si2–H21", "group": "H", "length_ang": 1.476, "bond_order": 0.89, "charge": -0.16}]}], "barrier": {"at_25_C_kJ_per_mol": {"ωB97M-V": 71.7, "PBE0-D3(BJ)": 65.6, "r²SCAN-D4": 41.4, "LC-ωPBE-D3(BJ)": 89.4, "ωB97M-V in C-PCM": 84.0}, "range_over_the_methods_kJ_per_mol": 48.0, "that_range_as_percent_of_ωB97M-V's_barrier": 67, "by_ωB97M-V_it_runs": "from the separate reactants to saddle 2", "its_parts_by_ωB97M-V_kJ_per_mol": {"energy_in_a_vacuum": 10.3, "the_continuum": 0.0, "zero_point_energy": 2.4, "thermal_enthalpy": -0.5, "minus_T_times_entropy": 59.5}, "the_same_rise_by_the_structures'_B3LYP-D4_kJ_per_mol": 65.1}, "rates": [{"celsius": 25, "barrier_by_ωB97M-V_kJ_per_mol": 71.7, "log10_of_the_rate_per_second_with_1_mol_per_L_of_etchant_with_its_parts_together": {"ωB97M-V": 0.2, "PBE0-D3(BJ)": 1.3, "r²SCAN-D4": 5.5, "LC-ωPBE-D3(BJ)": -2.9, "ωB97M-V in C-PCM": -1.9}}, {"celsius": 80, "barrier_by_ωB97M-V_kJ_per_mol": 83.0, "log10_of_the_rate_per_second_with_1_mol_per_L_of_etchant_with_its_parts_together": {"ωB97M-V": 0.6, "PBE0-D3(BJ)": 1.5, "r²SCAN-D4": 5.1, "LC-ωPBE-D3(BJ)": -2.0, "ωB97M-V in C-PCM": -1.2}}], "another_path": {"mechanism": "oxidation in one step", "points": ["the reactants' complex", {"point": "saddle 3", "what": "Between the two ends of its descents, Si2–O12 forms, Si10–O12 forms, Si2–Si10 breaks, O12–O13 breaks, H36 moves from O12 to F17, H41 moves from O20 to O18 and H44 moves from O18 to O16.", "unstable_mode_per_cm": "336i", "that_mode_mostly_changes": ["O12–O13", "Si10–O12", "Si2–O12"], "free_energy_at_25_C_kJ_per_mol": {"ωB97M-V": 78.1, "PBE0-D3(BJ)": 73.0, "r²SCAN-D4": 50.2, "LC-ωPBE-D3(BJ)": 92.4, "ωB97M-V in C-PCM": 91.5}, "energy_without_thermal_terms_by_ωB97M-V_kJ_per_mol": 21.9, "centre": "Si2", "centre's_charge": 0.91, "centre's_neighbours": [{"atoms": "Si2–Si10", "group": "SiH(Si)(Si), which leaves", "length_ang": 2.44, "bond_order": 0.77, "charge": -0.02}, {"atoms": "Si2–F1", "group": "F", "length_ang": 1.681, "bond_order": 0.53, "charge": -0.62, "hydrogen_bonds_accepted": 0, "angle_from_the_leaving_atom": 142}, {"atoms": "Si2–Si3", "group": "SiH(Si)(Si)", "length_ang": 2.348, "bond_order": 0.93, "charge": -0.02, "angle_from_the_leaving_atom": 107}, {"atoms": "Si2–O12", "group": "O(O)", "length_ang": 1.837, "bond_order": 0.47, "charge": -0.49, "hydrogen_bonds_accepted": 1, "angle_from_the_leaving_atom": 76}, {"atoms": "Si2–H21", "group": "H", "length_ang": 1.52, "bond_order": 0.8, "charge": -0.23, "angle_from_the_leaving_atom": 90}], "other_changing_bonds": [{"atoms": "Si10–O12", "length_ang": 2.674, "bond_order": 0.1}, {"atoms": "O12–O13", "length_ang": 1.563, "bond_order": 0.82}, {"atoms": "O12–H36", "length_ang": 1.439, "bond_order": 0.24}, {"atoms": "F17–H36", "length_ang": 1.009, "bond_order": 0.57}, {"atoms": "O18–H41", "length_ang": 1.481, "bond_order": 0.21}, {"atoms": "O20–H41", "length_ang": 1.044, "bond_order": 0.61}]}, "the products' complex"], "barrier_at_25_C_kJ_per_mol": {"ωB97M-V": 78.1, "PBE0-D3(BJ)": 73.0, "r²SCAN-D4": 50.2, "LC-ωPBE-D3(BJ)": 92.4, "ωB97M-V in C-PCM": 91.5}}, "net_reaction": {"about": "That bond's reaction with the neutral reagent, between separate molecules in the continuum with no explicit water, each at 1 mol/L but for water, which is pure. The path's own products may differ from these, as by taking up water. Against eight measured equilibria, ωB97M-V's net reactions are 28 kJ/mol (109%) too favourable for the four in which HF replaces a borate's OH, and 6 (47%) off on average for the rest.", "smiles": "CC(=O)OO + F[SiH]1[SiH]2[SiH2][SiH]3[SiH2][SiH]([SiH2]2)[SiH2][SiH]1[SiH2]3 >> CC(=O)O + F[SiH]1O[SiH]2[SiH2][SiH]3[SiH2][SiH]([SiH2]2)[SiH2][SiH]1[SiH2]3", "free_energy_at_25_C_kJ_per_mol": {"ωB97M-V": -503.6, "PBE0-D3(BJ)": -475.2, "r²SCAN-D4": -483.5, "LC-ωPBE-D3(BJ)": -493.2, "CCSD(T)": -506.6, "ωB97M-V in C-PCM": -503.8}, "energy_without_thermal_terms_by_ωB97M-V_kJ_per_mol": -509.7}, "starts_in_the_search": 7370, "series": ["A bond on an edge of a ten-atom cage cut from silicon and capped with H, as on a (100) face, in which what changes is the centre's groups", "SiHF–Si on an edge of a ten-atom cage cut from silicon and capped with H, as on a (100) face with each etchant"], "structures_ang": {"the separate cluster": ["F -0.754 -3.280 1.879", "Si 0.058 -1.846 1.924", "Si 1.551 -1.776 0.116", "Si 2.694 0.276 0.204", "Si 1.166 2.051 0.071", "Si -0.038 1.891 -1.937", "Si -1.201 -0.147 -2.011", "Si 0.331 -1.922 -1.885", "Si -2.692 -0.261 -0.201", "Si -1.504 -0.098 1.818", "Si -0.322 1.932 1.881", "H 0.779 -1.851 3.225", "H 2.516 -2.908 0.225", "H 3.473 0.363 1.470", "H 3.652 0.344 -0.934", "H 1.904 3.347 0.119", "H -1.000 3.023 -2.037", "H 0.899 1.978 -3.092", "H -1.965 -0.242 -3.289", "H -0.391 -3.223 -1.938", "H 1.267 -1.865 -3.041", "H -3.677 0.852 -0.287", "H -3.442 -1.546 -0.240", "H -2.432 -0.191 2.981", "H -1.295 3.058 1.814", "H 0.423 2.041 3.166"], "the reactants' complex": ["F 3.100 2.754 -0.878", "Si 2.099 1.586 -0.254", "Si 0.107 2.735 0.226", "Si -0.261 4.071 -1.674", "Si -0.484 2.708 -3.577", "Si -2.310 1.260 -3.287", "Si -1.963 -0.071 -1.384", "Si -1.790 1.376 0.453", "Si -0.029 -1.352 -1.726", "Si 1.821 0.059 -2.016", "Si 1.444 1.405 -3.906", "O 0.728 -0.559 1.368", "O 0.882 0.169 2.587", "C 0.138 -0.320 3.602", "C 0.227 0.581 4.794", "O -0.522 -1.336 3.527", "F 1.425 -4.460 1.314", "O -2.611 -3.734 0.190", "O -0.682 -3.673 2.083", "O 2.782 -2.136 1.265", "H 2.859 1.086 0.914", "H 0.286 3.602 1.426", "H 0.867 5.024 -1.868", "H -1.506 4.871 -1.500", "H -0.712 3.566 -4.776", "H -3.564 2.049 -3.127", "H -2.462 0.399 -4.493", "H -3.136 -0.976 -1.193", "H -2.974 2.282 0.421", "H -1.831 0.649 1.745", "H -0.206 -2.140 -2.979", "H 0.198 -2.315 -0.620", "H 3.067 -0.740 -2.203", "H 1.255 0.551 -5.112", "H 2.621 2.284 -4.150", "H 2.390 -3.040 1.296", "H 1.073 1.275 4.721", "H -0.710 1.158 4.845", "H 0.305 -0.034 5.701", "H -0.600 -2.768 2.462", "H -2.264 -3.960 -0.687", "H -3.078 -2.894 0.055", "H 0.482 -4.108 1.638", "H -1.369 -3.634 1.366", "H 3.359 -2.078 2.042", "H 1.545 -1.166 1.370"], "saddle 1": ["F 2.268 2.843 -0.176", "Si 1.445 1.406 0.223", "Si -0.696 2.317 0.524", "Si -0.848 4.057 -1.049", "Si -0.510 3.190 -3.208", "Si -2.235 1.650 -3.631", "Si -2.106 -0.127 -2.098", "Si -2.396 0.776 0.051", "Si -0.021 -1.143 -2.455", "Si 1.688 0.344 -1.859", "Si 1.560 2.093 -3.425", "O 0.523 -0.576 0.957", "O 0.251 -0.325 2.343", "C 1.137 -0.874 3.183", "C 0.814 -0.536 4.606", "O 2.083 -1.557 2.827", "F 1.128 -4.415 0.254", "O -1.618 -2.931 3.245", "O -0.757 -2.642 0.795", "O 2.872 -2.816 0.589", "H 2.296 1.050 1.377", "H -0.875 2.875 1.897", "H 0.148 5.125 -0.760", "H -2.198 4.689 -1.013", "H -0.588 4.295 -4.209", "H -3.553 2.335 -3.514", "H -2.121 1.125 -5.021", "H -3.199 -1.102 -2.384", "H -3.704 1.495 0.038", "H -2.498 -0.286 1.085", "H 0.104 -1.424 -3.914", "H 0.098 -2.443 -1.749", "H 3.012 -0.341 -1.963", "H 1.653 1.549 -4.810", "H 2.675 3.064 -3.253", "H 1.910 -3.732 0.371", "H 0.794 -1.467 5.191", "H 1.625 0.097 4.999", "H -0.142 -0.008 4.695", "H -0.124 -3.380 0.596", "H -2.536 -3.242 3.299", "H -1.622 -2.063 3.682", "H -0.164 -1.690 0.804", "H -1.108 -2.780 1.733", "H 2.543 -2.224 1.317", "H 2.990 -2.252 -0.192"], "intermediate 1": ["F 1.128 1.618 1.666", "Si 0.431 0.124 0.950", "Si -1.762 0.471 1.720", "Si -2.068 2.783 1.963", "Si -1.683 3.847 -0.094", "Si -3.303 3.055 -1.598", "Si -3.036 0.742 -1.898", "Si -3.319 -0.340 0.166", "Si -0.887 0.368 -2.763", "Si 0.735 1.058 -1.211", "Si 0.440 3.377 -0.987", "O 0.110 -1.504 0.015", "O -0.290 -2.562 0.923", "C 0.714 -3.309 1.399", "C 0.199 -4.377 2.316", "O 1.891 -3.148 1.121", "F 3.585 -1.760 -2.091", "O 3.766 0.960 1.255", "O 3.787 -1.452 0.429", "O 1.422 -2.714 -1.992", "H 1.315 -0.643 1.861", "H -1.998 -0.194 3.038", "H -3.464 3.096 2.389", "H -1.160 3.328 3.010", "H -1.844 5.324 0.062", "H -3.170 3.747 -2.912", "H -4.668 3.348 -1.074", "H -4.058 0.248 -2.870", "H -4.709 -0.085 0.644", "H -3.178 -1.812 -0.010", "H -0.744 1.160 -4.019", "H -0.738 -1.066 -3.137", "H 2.094 0.798 -1.771", "H 0.511 4.028 -2.329", "H 1.505 3.993 -0.149", "H 3.782 -1.478 -0.579", "H 0.613 -4.191 3.319", "H 0.578 -5.348 1.965", "H -0.896 -4.390 2.362", "H 3.740 -0.472 0.771", "H 2.886 1.315 1.512", "H 4.324 1.046 2.044", "H 0.919 -2.263 -1.255", "H 2.991 -1.986 0.728", "H 2.595 -2.182 -2.085", "H 0.913 -2.557 -2.804"], "saddle 2": ["F 1.140 1.629 1.674", "Si 0.357 0.146 1.133", "Si -1.858 0.601 1.780", "Si -2.111 2.927 1.917", "Si -1.685 3.878 -0.185", "Si -3.319 3.060 -1.661", "Si -3.105 0.731 -1.869", "Si -3.388 -0.272 0.233", "Si -0.966 0.279 -2.717", "Si 0.654 0.956 -1.164", "Si 0.434 3.295 -1.014", "O 0.228 -1.271 0.070", "O -0.238 -2.635 0.836", "C 0.750 -3.343 1.331", "C 0.260 -4.573 2.051", "O 1.946 -3.069 1.244", "F 3.732 -1.790 -2.029", "O 3.793 1.011 1.285", "O 3.798 -1.419 0.525", "O 1.519 -2.665 -1.927", "H 1.097 -0.598 2.187", "H -2.139 0.003 3.121", "H -3.497 3.293 2.330", "H -1.183 3.487 2.939", "H -1.798 5.365 -0.105", "H -3.168 3.694 -3.001", "H -4.676 3.405 -1.150", "H -4.141 0.219 -2.814", "H -4.782 -0.022 0.699", "H -3.221 -1.747 0.114", "H -0.795 1.036 -3.991", "H -0.842 -1.169 -3.046", "H 2.014 0.646 -1.689", "H 0.554 3.878 -2.383", "H 1.508 3.902 -0.183", "H 3.846 -1.466 -0.474", "H 0.798 -5.446 1.652", "H -0.822 -4.713 1.949", "H 0.522 -4.466 3.116", "H 3.756 -0.431 0.839", "H 2.908 1.366 1.520", "H 4.334 1.108 2.085", "H 1.034 -2.138 -1.244", "H 2.981 -1.947 0.809", "H 2.750 -2.169 -2.037", "H 1.019 -2.566 -2.754"], "the products' complex": ["F 1.269 0.561 -2.850", "Si 1.562 0.867 -1.262", "Si 3.328 -0.513 -0.594", "Si 3.365 -0.636 1.752", "Si 1.634 -1.951 2.642", "Si 1.564 -4.041 1.575", "Si 1.168 -3.739 -0.719", "Si 3.021 -2.608 -1.611", "Si -0.860 -2.594 -1.031", "Si -0.938 -0.555 0.141", "Si -0.467 -0.931 2.411", "O 0.196 0.502 -0.466", "O -1.098 3.466 -0.260", "C -0.802 3.159 0.895", "C 0.569 3.344 1.477", "O -1.662 2.633 1.742", "F -4.682 1.549 -1.375", "O -1.459 0.507 -3.694", "O -4.171 2.322 1.145", "O -2.656 2.416 -2.236", "H 1.789 2.323 -1.200", "H 4.593 0.106 -1.085", "H 3.298 0.743 2.311", "H 4.668 -1.232 2.160", "H 1.917 -2.144 4.095", "H 0.483 -4.867 2.179", "H 2.856 -4.759 1.763", "H 1.069 -5.068 -1.389", "H 2.870 -2.415 -3.079", "H 4.233 -3.440 -1.376", "H -1.104 -2.365 -2.484", "H -1.961 -3.451 -0.506", "H -2.267 0.078 -0.041", "H -0.512 0.330 3.196", "H -1.504 -1.857 2.947", "H -4.414 2.025 0.238", "H 1.236 3.824 0.753", "H 0.502 3.949 2.394", "H 0.973 2.360 1.764", "H -2.605 2.538 1.377", "H -1.820 -0.373 -3.501", "H -0.507 0.430 -3.506", "H -2.097 2.730 -1.483", "H -4.665 3.145 1.285", "H -3.761 1.926 -1.777", "H -2.153 1.706 -2.721"], "saddle 3": ["F 2.173 2.564 1.557", "Si 1.303 1.956 0.253", "Si -0.805 2.984 0.141", "Si -1.027 4.000 -1.963", "Si -0.898 2.359 -3.635", "Si -2.689 0.869 -3.336", "Si -2.512 -0.188 -1.245", "Si -2.582 1.477 0.410", "Si -0.501 -1.400 -1.269", "Si 1.280 0.119 -1.353", "Si 1.133 1.198 -3.440", "O 0.918 0.476 1.272", "O 0.518 0.773 2.753", "C -0.291 -0.160 3.244", "C -0.720 0.173 4.647", "O -0.647 -1.154 2.631", "F 2.870 -0.921 1.752", "O 0.082 -3.791 2.370", "O 2.343 -3.845 -1.191", "O 2.365 -3.460 1.345", "H 2.161 2.771 -0.701", "H -0.913 4.045 1.188", "H 0.044 5.016 -2.164", "H -2.336 4.706 -2.064", "H -0.996 2.993 -4.983", "H -3.976 1.615 -3.433", "H -2.683 -0.155 -4.419", "H -3.672 -1.112 -1.071", "H -3.874 2.208 0.265", "H -2.575 0.875 1.770", "H -0.520 -2.259 -2.489", "H -0.411 -2.305 -0.096", "H 2.571 -0.638 -1.349", "H 1.214 0.185 -4.532", "H 2.267 2.146 -3.633", "H 2.063 -0.352 1.543", "H -0.517 -0.699 5.287", "H -0.212 1.061 5.042", "H -1.808 0.344 4.631", "H 2.941 -4.564 -1.453", "H 1.421 -3.627 1.757", "H 0.134 -4.226 3.235", "H 2.681 -3.057 -1.648", "H -0.246 -2.880 2.548", "H 2.585 -2.501 1.496", "H 2.345 -3.618 0.330"]}, "run_times": ["search by a learned potential (OrbMol-v2) plus a model of solvation (46 atoms): 1,724 s on 32 vCPUs (AMD EPYC).", "convergence of saddles, with the descents to their ends, by B3LYP-D4 in C-PCM water, in PySCF, 3 runs (46 atoms): 3,307 to 6,375 s each on 32 vCPUs (AMD EPYC, Intel Xeon).", "relaxation of the lowest candidates by B3LYP-D4 in C-PCM water, in PySCF, 3 runs (46 atoms): 2,036 to 2,671 s each on 32 vCPUs (AMD EPYC, Intel Xeon).", "vibrations by B3LYP-D4 in C-PCM water, in PySCF, 26 runs (26 to 46 atoms): 704 to 3,012 s each on 32 vCPUs (AMD EPYC, Intel Xeon).", "def2-TZVPD single points in PySCF, in four functionals in SMD water, and in ωB97M-V also in C-PCM and a vacuum, 6 runs (46 atoms): 1,666 to 2,347 s each on 16 vCPUs (AMD EPYC, Intel Xeon).", "search by a learned potential (OrbMol-v2) plus a model of solvation, 3 runs (20 to 27 atoms): 46 to 1,059 s each on 16 vCPUs (AMD EPYC).", "relaxation of the lowest candidates by B3LYP-D4 in C-PCM water, in PySCF, 2 runs (26 to 27 atoms): 101 to 117 s each on 16 vCPUs (AMD EPYC, Intel Xeon).", "relaxation of the lowest candidates by B3LYP-D4 in C-PCM water, in PySCF, 3 runs (8 to 20 atoms): 30 to 468 s each on 4 vCPUs (AMD EPYC).", "vibrations by B3LYP-D4 in C-PCM water, in PySCF (20 atoms): 291 s on 16 vCPUs (AMD EPYC).", "search by a learned potential (OrbMol-v2) plus a model of solvation, 2 runs (8 to 9 atoms): 22 to 279 s each on 4 vCPUs (AMD EPYC).", "vibrations by B3LYP-D4 in C-PCM water, in PySCF, 2 runs (8 to 9 atoms): 50 to 58 s each on 4 vCPUs (AMD EPYC).", "def2-TZVPD single points in PySCF, in four functionals in SMD water, and in ωB97M-V also in C-PCM and a vacuum, 2 runs (26 to 27 atoms): 558 to 660 s each on 8 vCPUs (AMD EPYC, Intel Xeon).", "def2-TZVPD single points in PySCF, in four functionals in SMD water, and in ωB97M-V also in C-PCM and a vacuum, 3 runs (8 to 20 atoms): 44 to 372 s each on 4 vCPUs (AMD EPYC)."]}